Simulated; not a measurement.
{"formula": "KFeInF6", "space_group": "C2/c", "property": "magnetic ordering temperature, exchange couplings and magnons", "method": {"name": "r²SCAN+U (U = 2.5 eV on Fe) fit to collinear orders' energies, with a classical Monte Carlo", "program": "The DFT code and UppASD 6.0.2", "known_error": "On oxides and fluorides with a U it was mostly too low, and came within a quarter of the measured ordering temperature for 7 of 9 in our first test but only 1 of 11 in a second, where it gave 0.1 to 2 times the measured one, and it was far too high for a ferromagnetic iodide."}, "notes": ["These values belong to the calculated collinear order, which may well not be the real one, and another order would have others.", "The couplings are from the energies of collinear orders, with the relaxed crystal held. 15 runs were made, in cells of up to 36 atoms. The k-meshes have 15 to 30 points.", "The remaining notes are on the crystal's structure and ground state.", "The crystal's structure is within 0.1 Å of space group P-31c.", "In our tests on five chlorides and bromides, the gap in r²SCAN with a U was up to 1.5 eV too narrow. We have tested no fluoride, whose gap may be several eV too narrow.", "r²SCAN+U can choose the wrong magnetic order, or give one to a crystal that really has none.", "With a U, an order of the d orbitals can distort a crystal far more than it really does."], "caution": "The crystal's structure or ground state is in some doubt; see the notes after the results.", "structure": {"cell": {"a": 5.59, "b": 9.739, "c": 11.076, "beta": 90.17}, "sites": [["K", "4a", 0, 0, 0], ["Fe", "4e", 0, 0.3339, 0.25], ["In", "4e", 0, 0.6677, 0.25], ["F", "8f", 0.1249, 0.4996, 0.3493], ["F", "8f", 0.1825, 0.1856, 0.3481], ["F", "8f", 0.1842, 0.1886, 0.8528]], "relaxed_in": "r²SCAN+U (U = 2.5 eV on Fe)", "starting_structure": "a calculated one from the Alexandria database"}, "values": {"curie_temperature_K": null}, "ground_state": {"method": "r²SCAN+U", "program": "dft", "energy_above_hull_meV_per_atom": 33, "magnetic_order": "ferromagnetic", "kind_of_order_is_decided_in_this_method": false}, "notes_on_the_results": {"notes": ["They are fitted to E = −Σ J e·e over pairs of unit vectors, so a positive J favours parallel spins. There are 6 couplings, out to 8.5 Å, which take in those of longer bonds. The fit misses the energies by 0.00 meV per spin, where those energies span 0.01 meV per spin. The spins are Fe 4.0 μB, by the orders' net moments.", "No coupling reaches 0.01 meV, so its spins are as good as free, and there are no values.", "The remaining notes are on the crystal's structure and ground state.", "The crystal's relaxation began in space group P-31c with 18 atoms in the primitive cell, and didn't keep that symmetry.", "The magnetic order is undecided, since the lowest states are too close to rank with confidence.", "The gap depends on the order: in r²SCAN+U and on the same k-points, another state, with opposed spins and no net moment, has a gap that is 0.06 eV wider."]}, "run_times": {"this_property": ["r²SCAN+U single point, 2 runs (18 atoms, 30 k-points, spin-polarised): 36 to 38 s each on 4 vCPUs (Intel Xeon).", "r²SCAN+U single point, 13 runs (36 atoms, spin-polarised): from 8 s (15 k-points) to 45 s (16 k-points) on 16 vCPUs, summing to 4.9 min.", "Together these used 84 vCPU-minutes."]}}